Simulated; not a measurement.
{"material": "amorphous SiO₂", "defect": "Te in place of Si", "method": "These results are calculated by density functional theory, in the hybrid HSE06 unless a key names another functional. The film is modelled by 6 periodic cells, with no surface, which were chosen from 12 for a low energy, a wide gap and few dangling bonds. First the learned potential PET-MAD-S 1.6 quenched them from the melt at about 80 K/ps, with springs to keep hot anions from pairing. r²SCAN then aged each by keeping whichever of over 100 local disturbances lowered it, and r²SCAN+rVV10 relaxed it to zero stress. Plain r²SCAN then relaxed its atoms once more. Each site is a random Si atom of a cell. The film only relaxes about the defect, and isn't melted or annealed with it, so an impurity that was there during growth may be bonded otherwise. Our plane-wave PAW DFT code relaxed each charge at fixed volume and spin, first in r²SCAN (500 eV) from distorted starts and from the neighbouring charges' structures, and then in HSE06 (450 eV) from the best of those, at the k-point (¼, ¼, ¼), with Γ too for the band edges. Spin–orbit coupling and zero-point motion are left out. Charged cells have Kumagai and Oba's correction, and vertical levels that of Gake et al., both in our own code, with the film's dielectric constants from perturbation theory in r²SCAN, at Γ in one to three of its cells.", "known_error": "In our tests, mostly on vacancies, H and main-group guests in oxides and nitrides, a site's thermodynamic level in HSE06 moved by 0.05 eV in VASP at the same structures (root mean square), by 0.2 in a cell four times as large, and by 0.2 with 60% more starts, which moved a mean of six sites by 0.1. Most hardly moved, and a few by 1 eV or more. Those starts moved HSE06's vertical levels by 0.4 eV, and formation energies in both HSE06 and r²SCAN by 0.2, apart from two sites in Si₃N₄. Where we compared them, HSE06's gaps of such cells lay from about 1.5 eV under measured ones (SiO₂ and AlN) to about 1 over (Nb₂O₅), so whether a level near an edge is in a real film's gap isn't settled.", "check_against_measurements": "In HSE06, eleven vertical levels in amorphous oxides were 0.9 eV from measured absorption, photoemission and detrapping energies (root mean square), which misses our bar of 0.6, though an absorption also has the attraction that these leave out. The error in a change was 1.2 eV, against 2.1 for predicting none. HSE06's thermodynamic levels in two silicate glasses failed against redox potentials in melts: under 80% of pairs were in order, and changes were worse than predicting none. A melt compensates each charge and these cells don't, and the errors follow the defect's charge, by about 1 eV for each unit.", "warnings": ["Some of these results are doubtful; see the notes after them."], "definitions": "A level is the Fermi level at which two relaxed charges are equal in energy, whatever barrier lies between them. A vertical level keeps the atoms of its first charge, and has no attraction between electron and hole. Each method's edges are its own highest filled and lowest empty levels of the same cell with nothing added. They can be tail states, and they and the film's own traps can lie on the miscoordinated atoms that a fast quench leaves. U is the level at which a charge gains an electron less that at which it loses one. It is given only at sites where every carrier is on or beside the defect, and the spin on the Te changes in both steps with no bond between anions made or broken, so its mean needn't be the difference of the mean levels. A carrier counts as spread if under about half of it lies in a sphere of 15 atoms' volume. So small a cell can't hold a shallow, hydrogen-like state. A state with no unpaired electron is spin-restricted. Each method has its own state of each charge, which is the lowest that it found, except that one with a spread carrier has to be 0.7 eV lower to count, and one with a carrier trapped elsewhere 0.5 eV. Charges that weren't tried can be lower, as the film itself can trap further carriers. A bond is any contact within 0.45 Å of the covalent radii's sum that no third atom bridges at over 80°. Formation energies have the Fermi level at the method's own valence edge, and exchange atoms with trigonal Te and Si. They leave out what the glass itself gained, where undoing the defect shows a gain. If the Te held all the change, its formal valence would be the charge plus 4. An atom's spin or share is that in its Voronoi cell.", "charges_tried": ["+2", "+1", "0", "−1"], "site": "4 of 6", "place_angstrom": [3.82, 0.72, 2.11], "bonds_of_the_Si_that_was_there_in_r2scan": "O at 1.62, O at 1.62, O at 1.62, O at 1.63 Å", "the_host_cells_atoms_by_number_of_bonds_in_r2scan": {"O": {"2": 72}, "Si": {"4": 36}}, "structure_before_relaxing_made_from_the_r2scan_host": {"lattice_angstrom": [[11.41, 0.223, 0.147], [0.223, 12.046, -0.093], [0.147, -0.094, 12.041]], "positions_angstrom": {"O1": [6.45, 6.72, 9.76], "O2": [2.23, 5.91, 9.3], "O3": [4.02, 2.93, 5.45], "O4": [10.4, 8.56, 7.47], "O5": [5.74, 7.65, 3.22], "O6": [7.11, 5.96, 4.76], "O7": [0.32, 7.21, 5.34], "O8": [8.82, 6.35, 10.98], "O9": [1.37, 2.46, 5.57], "O10": [2.19, 7.84, 0.59], "O11": [10.82, 7.59, 9.81], "O12": [8.54, 3.82, 3.38], "O13": [9.56, 9.75, 0.67], "O14": [0.62, 6.13, 2.06], "O15": [2.11, 3.49, 10.1], "O16": [2.99, 0.72, 0.73], "O17": [9.32, 1.79, 11.4], "O18": [7.53, 3.39, 10.34], "O19": [2.1, 5.39, -0.1], "O20": [8.38, 8.29, 9.2], "O21": [4.98, 0.57, 4.84], "O22": [0.73, 9.84, 1.33], "O23": [10.17, 10.09, 9.67], "O24": [11.16, 5.97, 7.54], "O25": [3.62, 11.52, 2.97], "O26": [10.0, 3.88, 6.52], "O27": [7.49, 8.54, 4.92], "O28": [10.43, 8.42, 2.69], "O29": [8.2, 3.86, 0.78], "O30": [3.13, 5.92, 2.19], "O31": [2.86, -0.24, 10.22], "O32": [2.95, 11.1, 7.57], "O33": [11.42, 5.29, 10.76], "O34": [10.65, 7.32, 0.34], "O35": [8.27, 2.16, 5.46], "O36": [7.47, 8.48, 11.68], "O37": [3.11, 10.21, 0.08], "O38": [9.35, 5.94, 2.15], "O39": [6.85, 1.59, 12.06], "O40": [8.44, 2.44, 8.03], "O41": [0.8, 11.22, 8.96], "O42": [5.89, 10.27, 3.75], "O43": [2.76, 7.3, 4.4], "O44": [5.35, 11.64, 11.32], "O45": [9.19, 6.81, 5.99], "O46": [11.1, 11.71, 11.49], "O47": [2.26, 4.69, 4.49], "O48": [6.73, 4.58, 8.16], "O49": [2.59, 4.38, 7.09], "O50": [1.54, 11.88, 5.49], "O51": [7.61, 9.15, 2.22], "O52": [5.39, 0.44, 1.81], "O53": [3.8, 2.08, 2.99], "O54": [6.28, 2.6, 3.87], "O55": [11.81, 1.99, 10.95], "O56": [10.29, 11.2, 2.79], "O57": [11.46, 3.49, 8.66], "O58": [3.84, 10.42, 5.31], "O59": [6.74, 5.4, 2.25], "O60": [1.11, 9.35, 10.81], "O61": [11.14, 1.33, 4.03], "O62": [2.44, 7.03, 6.97], "O63": [10.72, 1.42, 1.46], "O64": [1.68, 9.3, 5.96], "O65": [4.7, 5.42, 4.09], "O66": [1.8, 1.4, 8.53], "O67": [9.22, 4.8, 8.84], "O68": [4.54, 5.96, 8.07], "O69": [8.6, 1.27, 3.06], "O70": [7.46, 11.13, 0.4], "O71": [6.77, 7.05, 7.12], "O72": [10.57, 1.37, 6.57], "Si73": [7.89, 2.45, 3.93], "Si74": [8.23, 4.77, 2.11], "Si75": [6.12, 0.23, 0.39], "Si76": [1.97, 6.35, 1.17], "Si77": [8.0, 2.65, 11.69], "Si78": [2.95, 5.78, 7.85], "Si79": [3.76, 11.54, 11.54], "Si80": [0.41, 1.15, 5.37], "Si81": [2.25, 11.88, 8.77], "Si82": [7.95, 3.77, 8.85], "Si83": [1.83, 7.72, 5.65], "Si84": [2.46, 10.69, 6.08], "Si85": [10.61, 7.2, 6.61], "Si86": [1.05, 2.46, 9.49], "Si87": [10.56, 6.99, 1.92], "Si88": [4.66, 11.19, 4.19], "Si89": [10.52, 4.55, 7.9], "Si90": [2.54, 3.59, 5.66], "Si91": [7.95, 9.63, 0.71], "Si92": [9.93, 8.66, 9.0], "Si93": [10.43, 6.55, 10.97], "Si94": [10.15, 0.79, 2.86], "Si95": [11.5, 10.68, 10.33], "Si96": [10.6, 9.87, 1.92], "Si97": [6.05, 6.09, 3.54], "Si98": [10.74, 1.23, 11.89], "Si99": [1.75, 9.32, 0.18], "Si100": [3.17, 5.84, 3.8], "Si101": [6.7, 8.92, 3.54], "Si102": [7.73, 7.46, 10.43], "Si103": [1.66, 4.98, 10.49], "Si104": [4.8, 2.09, 4.31], "Si105": [9.32, 2.41, 6.65], "Si106": [7.63, 7.13, 5.74], "Si107": [6.13, 6.09, 8.27], "Te108": [3.82, 0.72, 2.11]}}, "gap_in_hse06_ev": 7.47, "gap_in_r2scan_ev": 6.37, "levels": [{"charges": "+2/+1", "above_valence_edge_in_hse06_ev": -0.26, "below_conduction_edge_in_hse06_ev": 7.73, "above_valence_edge_in_r2scan_ev": -1.27, "notes_on_hse06": ["Here it lies below the valence edge, so charge +2 is at best metastable.", "Here the spin changes on the atoms beside the Te, and hardly on the Te itself."]}, {"charges": "+1/0", "above_valence_edge_in_hse06_ev": 0.86, "below_conduction_edge_in_hse06_ev": 6.61, "above_valence_edge_in_r2scan_ev": 0.14, "notes_on_hse06": ["Here the spin changes on the atoms beside the Te, and hardly on the Te itself."]}, {"charges": "0/−1", "above_valence_edge_in_hse06_ev": 5.09, "below_conduction_edge_in_hse06_ev": 2.39, "above_valence_edge_in_r2scan_ev": 4.06}], "vertical_levels": [{"from_charge": "+2", "to_charge": "+1", "above_valence_edge_in_hse06_ev": 2.05, "below_conduction_edge_in_hse06_ev": 5.42}, {"from_charge": "+1", "to_charge": "0", "above_valence_edge_in_hse06_ev": 2.3, "below_conduction_edge_in_hse06_ev": 5.17}, {"from_charge": "0", "to_charge": "+1", "above_valence_edge_in_hse06_ev": -0.31, "below_conduction_edge_in_hse06_ev": 7.78, "notes_on_hse06": ["Here it lies within the valence band."]}, {"from_charge": "0", "to_charge": "−1", "above_valence_edge_in_hse06_ev": 7.18, "below_conduction_edge_in_hse06_ev": 0.29}, {"from_charge": "−1", "to_charge": "0", "above_valence_edge_in_hse06_ev": 2.58, "below_conduction_edge_in_hse06_ev": 4.89}], "states_in_hse06": [{"charge": "+2", "unpaired_electrons": 0, "formation_energy_in_r2scan_ev": 7.46, "correction_included_in_hse06_ev": 2.07, "bonds_of_the_added_Te": "O at 1.81, O at 1.81, O at 1.82, O at 1.82 Å", "other_minima": [{"uncorrected_energy_over_this_in_hse06_ev": 0.66, "unpaired_electrons": 2, "carriers": "some trapped elsewhere in the film"}], "unpaired_electrons_tried_in_either_method": [0, 2], "starts": {"HSE06": 2, "r²SCAN": 18}, "largest_force_ev_per_angstrom": 0.036, "relaxed_positions_of_atoms_that_moved_over_0.15_angstrom": {"O16": [2.88, 0.81, 0.49], "O21": [4.86, 0.58, 4.68], "O25": [3.54, 11.37, 2.96], "O31": [2.97, -0.34, 10.06], "O53": [3.77, 2.31, 3.04], "Si75": [6.25, 0.21, 0.29], "Si79": [3.78, 11.43, 11.37], "Si104": [4.86, 2.18, 4.45]}}, {"charge": "+1", "unpaired_electrons": 1, "carriers": "on or beside the defect", "lowest_of_the_charges_tried_at_fermi_levels": "below 0.86 eV", "formation_energy_in_r2scan_ev": 6.19, "correction_included_in_hse06_ev": 0.59, "bonds_of_the_added_Te": "O at 1.87, O at 1.88, O at 1.91 Å", "atoms_with_most_spin": [{"atom": "O52", "spin": 0.94, "from_the_added_atom_angstrom": 1.9, "bonds": "Te at 1.91 Å"}], "unpaired_electrons_tried_in_either_method": [1], "starts": {"HSE06": 2, "r²SCAN": 19}, "largest_force_ev_per_angstrom": 0.027, "relaxed_positions_of_atoms_that_moved_over_0.15_angstrom": {"O2": [2.35, 5.74, 9.22], "O3": [3.96, 2.87, 5.2], "O4": [10.07, 8.52, 7.45], "O5": [5.74, 7.6, 3.38], "O6": [7.06, 5.85, 4.87], "O7": [0.44, 7.37, 5.62], "O10": [2.29, 7.96, 0.62], "O11": [10.76, 7.73, 9.79], "O15": [2.0, 3.4, 10.32], "O16": [2.81, 1.07, 0.27], "O17": [9.01, 1.3, 11.73], "O18": [7.39, 2.93, 10.55], "O20": [8.29, 8.55, 9.46], "O21": [5.2, 0.74, 4.53], "O23": [10.3, 10.24, 9.48], "O24": [10.95, 5.99, 7.7], "O25": [5.18, 11.77, 2.12], "O26": [9.77, 3.92, 6.71], "O27": [7.49, 8.41, 5.13], "O29": [8.13, 3.7, 0.87], "O31": [3.23, -0.36, 9.93], "O32": [3.16, 11.47, 7.12], "O33": [11.47, 5.44, 10.7], "O35": [8.13, 2.24, 5.48], "O36": [7.39, 8.41, 11.92], "O37": [2.9, 10.5, 0.11], "O38": [9.44, 5.89, 2.01], "O39": [6.57, 1.49, 12.73], "O40": [8.31, 2.27, 8.1], "O41": [1.21, 10.87, 8.76], "O42": [5.92, 10.19, 4.1], "O44": [5.32, 11.69, 11.57], "O45": [9.33, 6.7, 5.78], "O46": [11.39, 11.76, 11.24], "O48": [6.73, 4.44, 8.53], "O49": [2.73, 4.4, 6.94], "O50": [1.26, 11.85, 5.42], "O51": [7.64, 9.08, 2.46], "O52": [1.63, 3.24, 1.42], "O53": [3.91, 2.29, 2.66], "O54": [6.33, 2.82, 3.68], "O55": [11.34, 2.19, 10.91], "O57": [11.6, 3.56, 8.59], "O58": [3.52, 11.11, 4.36], "O61": [11.06, 1.45, 3.99], "O62": [2.65, 7.08, 7.0], "O63": [10.73, 1.25, 1.43], "O64": [2.18, 9.38, 5.79], "O66": [1.7, 1.31, 8.74], "O67": [9.24, 4.44, 9.2], "O68": [4.69, 5.9, 8.05], "O70": [7.31, 11.04, 0.75], "O71": [7.11, 6.79, 7.3], "Si75": [5.89, 0.03, 0.9], "Si77": [7.81, 2.34, 12.0], "Si78": [3.11, 5.75, 7.78], "Si79": [3.73, 11.65, 11.41], "Si81": [2.47, 11.84, 8.55], "Si82": [7.91, 3.5, 9.12], "Si83": [2.0, 7.79, 5.7], "Si84": [2.56, 10.94, 5.67], "Si86": [0.91, 2.44, 9.56], "Si88": [4.98, 11.42, 3.72], "Si89": [10.41, 4.52, 8.07], "Si91": [7.89, 9.56, 0.94], "Si92": [9.82, 8.78, 9.01], "Si95": [11.7, 10.63, 10.14], "Si98": [10.6, 1.11, 11.87], "Si101": [6.72, 8.84, 3.77], "Si102": [7.71, 7.53, 10.58], "Si104": [4.87, 2.24, 4.05], "Si105": [9.15, 2.42, 6.71], "Si106": [7.74, 6.96, 5.82], "Si107": [6.25, 5.98, 8.43], "Te108": [3.4, 2.73, 0.92]}}, {"charge": "0", "unpaired_electrons": 0, "carriers": "on or beside the defect", "lowest_of_the_charges_tried_at_fermi_levels": "above 0.86 eV and below 5.09 eV", "formation_energy_in_r2scan_ev": 6.33, "bonds_of_the_added_Te": "O at 1.91, O at 1.92, O at 1.96, O at 1.99 Å", "other_minima": [{"uncorrected_energy_over_this_in_hse06_ev": 0.16, "unpaired_electrons": 0}], "unpaired_electrons_tried_in_either_method": [0, 2], "starts": {"HSE06": 2, "r²SCAN": 29}, "largest_force_ev_per_angstrom": 0.036, "relaxed_positions_of_atoms_that_moved_over_0.15_angstrom": {"O1": [6.45, 6.87, 9.77], "O3": [4.15, 2.83, 5.66], "O9": [1.5, 2.33, 5.66], "O13": [9.5, 9.94, 0.74], "O16": [2.76, 0.52, 0.01], "O20": [8.38, 8.44, 9.22], "O21": [4.89, 0.51, 4.64], "O25": [3.3, 11.72, 2.77], "O27": [7.21, 8.66, 4.92], "O30": [3.03, 5.79, 2.27], "O31": [3.26, -0.85, 9.77], "O32": [2.97, 11.3, 7.2], "O36": [7.47, 8.66, 11.68], "O37": [3.21, 10.0, -0.02], "O41": [0.99, 11.13, 8.89], "O42": [5.64, 10.28, 3.35], "O44": [5.46, 11.48, 11.26], "O45": [9.12, 7.0, 5.92], "O46": [11.26, 11.74, 11.41], "O47": [2.33, 4.57, 4.63], "O48": [6.85, 4.69, 8.24], "O49": [2.66, 4.31, 7.2], "O50": [1.33, 11.74, 5.27], "O52": [4.95, 0.79, 1.6], "O53": [3.84, 2.47, 3.18], "O57": [11.64, 3.49, 8.6], "O58": [3.64, 10.39, 4.91], "O61": [11.15, 1.5, 4.01], "O66": [2.01, 1.33, 8.77], "O67": [9.34, 4.67, 8.96], "O70": [7.26, 11.22, 0.8], "Si75": [5.97, 0.29, 0.43], "Si79": [3.87, 11.24, 11.23], "Si81": [2.43, 11.77, 8.62], "Si84": [2.38, 10.67, 5.85], "Si88": [4.47, 11.26, 3.85], "Si90": [2.65, 3.48, 5.79], "Si91": [7.89, 9.73, 0.82], "Si101": [6.52, 8.94, 3.46], "Si102": [7.73, 7.61, 10.45], "Si106": [7.54, 7.26, 5.72], "Te108": [3.11, 1.27, 1.82]}}, {"charge": "−1", "unpaired_electrons": 1, "carriers": "on or beside the defect", "lowest_of_the_charges_tried_at_fermi_levels": "above 5.09 eV", "formation_energy_in_r2scan_ev": 10.39, "correction_included_in_hse06_ev": 0.23, "bonds_of_the_added_Te": "O at 1.90, O at 2.00, O at 2.06 Å", "atoms_with_most_spin": [{"atom": "Te108", "spin": 0.65}, {"atom": "O53", "spin": 0.1, "from_the_added_atom_angstrom": 2.0, "bonds": "Si at 1.61, Te at 2.00 Å"}], "unpaired_electrons_tried_in_either_method": [1], "starts": {"HSE06": 1, "r²SCAN": 26}, "largest_force_ev_per_angstrom": 0.018, "relaxed_positions_of_atoms_that_moved_over_0.15_angstrom": {"O3": [4.1, 2.95, 5.6], "O16": [2.29, 0.61, 0.01], "O17": [9.12, 1.48, 11.56], "O18": [7.46, 3.14, 10.44], "O20": [8.36, 8.46, 9.27], "O21": [4.84, 0.66, 4.66], "O23": [10.28, 10.19, 9.56], "O24": [10.98, 6.0, 7.57], "O25": [3.23, 12.05, 2.55], "O26": [9.88, 3.9, 6.61], "O27": [7.25, 8.59, 4.93], "O31": [3.33, -0.66, 9.84], "O32": [3.12, 11.35, 7.15], "O39": [6.72, 1.62, 12.5], "O41": [1.13, 10.97, 8.83], "O42": [5.6, 10.21, 3.51], "O44": [5.2, 11.83, 11.66], "O45": [9.2, 6.97, 5.82], "O46": [11.3, 11.74, 11.32], "O48": [6.81, 4.58, 8.34], "O50": [1.28, 11.81, 5.4], "O52": [5.41, 0.21, 2.29], "O53": [3.82, 2.63, 3.09], "O55": [11.49, 2.17, 10.88], "O57": [11.61, 3.5, 8.55], "O58": [3.56, 10.75, 4.54], "O61": [11.09, 1.47, 4.01], "O64": [1.95, 9.32, 5.93], "O66": [1.86, 1.29, 8.75], "O67": [9.3, 4.56, 9.06], "O70": [7.32, 11.14, 0.49], "Si75": [5.97, 0.23, 0.82], "Si77": [7.91, 2.49, 11.86], "Si79": [3.67, 11.46, 11.36], "Si81": [2.51, 11.76, 8.58], "Si82": [7.95, 3.64, 8.99], "Si84": [2.53, 10.82, 5.72], "Si88": [4.62, 11.55, 3.47], "Si95": [11.68, 10.64, 10.21], "Si101": [6.53, 8.94, 3.48], "Te108": [2.75, 1.65, 1.72]}}], "notes_on_the_results": {"warnings": ["HSE06 often shares a hole between two O in silica, as at five of our six sites of Al there, where spin resonance finds it on one."]}}